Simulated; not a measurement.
{"fragment": "CH3O", "formula": "CH3O", "covered_by": "O*, 12 in the cell, or 8.9 a nm²", "face": "Ru(10-15)", "about": "Part of a network of reactions for the thermal atomic layer deposition of Ru on itself. The slab was cut from the crystal at rev-vdW-DF2's lattice (a = 2.711, c = 4.276 Å), and is 7.2 Å thick, with its lowest 50% of atoms held. It has narrow (0001) terraces, between steps of both close-packed sorts. In rev-vdW-DF2's tests of this slab with Cl, CO and an adatom, a finer k-mesh than the energies' moved an energy of adsorption by up to 0.01 eV (0.6%), a wider cell (where the site was the same) by 0.01 eV (0.6%), and more held layers by 0.13 eV (7.0%), where the percentages are of those energies' mean size.", "method": "Plane-wave PAW DFT in our DFT code. rev-vdW-DF2 made the structures and vibrations, from starts that learned potentials proposed, and r²SCAN+rVV10, optB88-vdW and RPBE are single points on those structures. optB88-vdW is close kin to rev-vdW-DF2, so their agreement shows little. RPBE has no dispersion, so it binds large fragments too weakly, to the slab and to each other. A star marks what is adsorbed. Energies are electronic, with no zero-point energy unless they say so. PET-MAD ran with D3 dispersion. The slab is Ru80, with its lowest 40 atoms held, in a cell of 1.35 nm² by 25 Å, with a dipole correction. Its k-mesh is 2×2 shifted for structures and 3×3 for energies, which are extrapolated from a Gaussian smearing of 0.2 eV. Each energy had a search for lower electronic states. rev-vdW-DF2's also tested for a magnet, and the other methods have spin only where it found one. In a bond or a structure the slab's atoms are marked (s) and the layer's (l), and z is from the slab's highest atom under the layer alone. Atoms count as bonded within 1.22 times the sum of their covalent radii plus 0.1 Å, and hollows of different stacking aren't told apart. Wavenumbers are with the slab held still, so by the reduced mass the stretch of a bond to one of its atoms is too low, by up to about half where that atom is much the lighter. The layer is held still too, so the stretch of a heavy atom's bond to one of its light atoms can be several times too low. The layer's copies are spectators, and whatever the equation names is added to them. Every structure has that same count, which stay whole on the slab but are arranged anew, and its energy is taken against the layer alone, as its own search arranged it, which needn't be the lowest way. What is added can squeeze the spectators into the rest of a small cell, which can cost more than on a wide face at this coverage. Only a metal atom that is added, bare or in a complex, may bond to spectators, and not if one of its ligands is their like. Any other bond to one counts as another species, and so as another step. Whether such a layer would form, or last at a process's temperature, isn't tested here.", "the_layer_alone_in_rev-vdW-DF2": {"copies_by_their_bonds": {"O to 3 Ru": 8, "O to 2 Ru": 4}}, "known_errors": ["Against 9 binding energies of H, O and small molecules on Ru, Rh and Ir, derived from measurements, the mean absolute error was 0.33 eV (29% of the mean size) in rev-vdW-DF2, 0.49 (43%) in r²SCAN+rVV10, 0.33 (29%) in optB88-vdW and 0.29 (25%) in RPBE. In rev-vdW-DF2, all of them were too strong. RPBE's error is mostly that of NH₃ and two alkanes, which it binds too weakly or not at all. In rev-vdW-DF2, 7 differences between them of over 0.2 eV (0.61 on average) were 25% off, and 100% had the right sign. So rev-vdW-DF2 missed our pass mark (0.2 eV and 25%, with differences under 50% off and 85% right in sign). Trends between faces are barely tested. No measured case had a halogen, a precursor or a large ligand, or was on Mo or a compound.", "That check is of clean faces. Among spectators only two values were checked, water's binding among O on Ru and CO's barrier to burning among O on Rh (with 0.44 of a layer, against the measured 0.5), and the mean absolute error was 0.18 eV (20% of the mean size) in rev-vdW-DF2, 0.33 (37%) in r²SCAN+rVV10, 0.18 (21%) in optB88-vdW and 0.27 (30%) in RPBE. These are too few for a pass.", "A lower arrangement may exist. A fragment that is no step's reactant has seldom had such a start.", "Of 161 random states and tops on covered faces, a search twice as long from another seed found one lower by over 0.1 eV for 29 (18%), by 1.12 eV at most, and only a higher one for 25. It found one for 1 of the 2 that had none.", "In 14 random cases with no spin in the narrower cells, VASP's r²SCAN+rVV10 gave the saddles' heights over their two ends within 0.008 eV of this program's on average (1.0% of their mean size), and 0.04 eV at worst."], "search": "The learned potential PET-MAD relaxed 64 starts, and then 32 changes to the lowest. Some were set aside, as it bonded to a spectator (9 starts); it broke up (1 start). Another learned potential relaxed the lowest again. DFT relaxed 4 of the proposed structures.", "reaction": "CH4(g) + H2O(g) → CH3O* + 1.5 H2(g)", "its_energy_eV": {"covered": {"rev-vdW-DF2": 0.55, "r²SCAN+rVV10": 0.54, "optB88-vdW": 0.45, "RPBE": 1.37, "range": "0.92 eV, 126% of their mean size (0.10 eV without RPBE)", "signs": "agree"}, "clean": {"rev-vdW-DF2": -0.03, "r²SCAN+rVV10": -0.05, "optB88-vdW": -0.11, "RPBE": 0.65}}, "rise_from_the_clean_face_eV": {"rev-vdW-DF2": 0.58, "r²SCAN+rVV10": 0.59, "optB88-vdW": 0.57, "RPBE": 0.72, "range": "0.15 eV, 24% of their mean size (0.02 eV without RPBE)", "signs": "agree"}, "in_rev-vdW-DF2": {"bonded": "O to 2 Ru", "bonded_on_the_clean_face": "O to 2 Ru", "bonds_to_the_slab_Å": {"O5–Ru(s)": [2.05, 2.06]}, "own_bonds_Å": {"C1–H2": 1.1, "C1–H3": 1.1, "C1–H4": 1.1, "C1–O5": 1.44}, "bader_charge_e": -0.34, "bader_charges_e": {"C1": 0.46, "H2": 0.04, "H3": 0.05, "H4": 0.05, "O5": -0.94}, "work_function_eV": {"the_layer_alone": 6.38, "with_it": 5.97}, "wavenumbers_cm-1": "68 98 136 238 362 405 962 1113 1125 1407 1417 1419 2927 3005 3030", "to_the_nearest_spectators_Å": ["H2–O(l) 2.87", "O5–O(l) 2.99", "O5–O(l) 3.00"], "structure_Å": "C1 0.00 0.00 2.51; H2 1.02 0.13 2.12; H3 -0.28 0.87 3.12; H4 -0.05 -0.92 3.11; O5 -0.95 -0.11 1.44; Ru(s) -1.00 1.18 -0.16; Ru(s) -0.66 -1.35 -0.18; O(l) 2.23 1.54 -0.07; O(l) -0.12 2.69 0.79; O(l) 0.60 -2.59 0.75"}, "run_times": ["a search for a fragment's layers with the learned potential PET-MAD (112 atoms): 3,385 s on 16 vCPUs (AMD EPYC).", "anneals by molecular dynamics, and relaxations with a learned potential, and not DFT (92 atoms): 122 s on one shared H100.", "relaxations with a learned potential, and not DFT, 2 runs (92 to 97 atoms): 2 s each on one shared H100.", "rev-vdW-DF2 relaxation of a slab in our DFT code, 9 runs (92 to 97 atoms): 61 to 375 s each on 16 vCPUs (AMD EPYC, Intel Xeon).", "rev-vdW-DF2 single point on a slab in our DFT code, with a search for lower electronic states, 4 runs (92 to 97 atoms): 26 to 1,300 s each on 16 vCPUs (AMD EPYC, Intel Xeon).", "a search for a fragment's poses with the learned potential PET-MAD (85 atoms): 176 s on 16 vCPUs (AMD EPYC).", "a search for a fragment's poses among spectators with the learned potential PET-MAD (97 atoms): 398 s on 16 vCPUs (Intel Xeon).", "r²SCAN+rVV10 single point on a slab in our DFT code, with a search for lower electronic states, 2 runs (92 to 97 atoms): 306 to 371 s each on 16 vCPUs (AMD EPYC).", "optB88-vdW single point on a slab in our DFT code, with a search for lower electronic states, 2 runs (92 to 97 atoms): 129 to 192 s each on 16 vCPUs (AMD EPYC, Intel Xeon).", "RPBE single point on a slab in our DFT code, with a search for lower electronic states, 2 runs (92 to 97 atoms): 86 to 131 s each on 16 vCPUs (Intel Xeon).", "rev-vdW-DF2 force constants of an adsorbate by finite differences in our DFT code (97 atoms): 1,514 s on 16 vCPUs (Intel Xeon)."]}